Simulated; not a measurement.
{"formula": "LaIn2Pb", "space_group": "P4/mmm", "property": "optical response and colour of a metal", "method": {"name": "r²SCAN", "program": "dft", "known_error": "In our tests on 21 metals, its reflectance near 633 nm missed the measured one by 4 percentage points in the median, but by 19 to 28 in copper, TiN and AuAl₂, and in an earlier test by 38 in VN."}, "notes": ["The spectrum is that of independent particles, without local fields or spin–orbit coupling. The free electrons' damping isn't calculated, but taken as 0.1 eV. The transitions between bands are smeared by 0.1 eV, and their lifetimes, which would smooth peaks and dips, are left out.", "A reflectance is a flat surface's at normal incidence, and the colour is that of its mirror reflection in daylight. They and ε are means over polarisations. The film is free-standing and has that mean ε, and the sunlight is AM1.5G. The sphere is far smaller than the wavelength, and a value for a range is a mean over photon energy.", "r²SCAN misplaces the f levels of La, so the transitions from or to them are unreliable.", "The lowest plasmon is taken as the first energy at which ε₁ rises through zero with an ε₂ under 2, or under 5 if that zero is sharp. The strongest peak of energy loss can lie far higher. Over 8 eV ε₁ often grazes zero, so the plasmon can be many eV wide, and another zero could have counted. Its energy hasn't been tested against measurement."], "values": {"unscreened_plasma_energy_of_free_electrons_eV": 6.33, "least_unscreened_plasma_energy_over_polarisations_eV": 6.27, "polarisation_of_plasmon_and_onset": "none, as they are those of the mean ε", "lowest_plasmon_eV": 12.25, "interband_onset_eV": null, "reflectance_percent": {"450 nm": 61, "550 nm": 71, "633 nm": 74, "650 nm": 73}, "permittivity_at_633_nm": {"ε1": -18, "ε2": 21}, "interband_ε2": {"0.5 eV": 73, "0.75 eV": 53, "1 eV": 36, "1.25 eV": 32, "1.5 eV": 28, "2 eV": 19, "3 eV": 10, "5 eV": 7.1}, "plasmonic_quality_−ε1/ε2_at_633_nm": 0.87, "colour_CIELAB": {"L*": 87, "a*": 0, "b*": 7, "C*": 7}, "sunlight_absorbed_by_an_opaque_piece_percent": 27, "daylight_through_a_10_nm_film_percent": 24, "width_of_hyperbolic_range_eV": 0.0, "absorption_of_a_small_sphere_in_water_um2_per_um3": {"400 to 700 nm": 16, "700 to 1350 nm": 3.5}, "mean_interband_ε2_from_800_to_2500_nm": 42}, "structure": {"cell": {"a": 4.76, "c": 4.966}, "sites": [["La", "1a", 0, 0, 0], ["In", "2e", 0, 0.5, 0.5], ["Pb", "1c", 0.5, 0.5, 0]], "relaxed_in": "r²SCAN", "starting_structure": "a calculated one from the Alexandria database"}, "ground_state": {"method": "r²SCAN", "program": "dft", "energy_above_hull_meV_per_atom": 4, "magnetic_order": "none"}, "notes_on_the_results": {"notes": ["The free electrons' plasma energy is 6.33 eV (6.3 across c and 6.5 along c). With the transitions between bands, the lowest plasmon lies at 12.25 eV, where the mean ε₁ rises through zero and ε₂, with the free electrons' part, is 0.35.", "The mean ε₂ of the transitions between bands is already over 1 at 0.3 eV, the lowest energy that is looked at, so no onset is given. A clear window, in which it stays under 1 just above the plasmon, is looked for only where the plasmon lies under 5 eV.", "The absorption of a small sphere of it in water has no strong, clear peak between 0.5 and 5 eV, but rises to 75 μm² per μm³ by 5 eV. The sphere's plasmon needs ε₁ near −3.5 and a small ε₂."]}, "run_times": {"this_property": ["r²SCAN single point with independent-particle optics (4 atoms, 588 k-points, 294-point k-mesh for the optics, 71 bands, k·p interpolation between the k-points): 40 s on 4 vCPUs (Intel Xeon)."]}}